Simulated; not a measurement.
{"formula": "NiPd6Ag", "space_group": "P4/mmm", "property": "magnetic moments under pressure", "method": {"name": "r²SCAN, from cells of slightly less and more volume with the shape and atoms relaxed, at 0 K", "program": "dft", "known_error": "In our tests of r²SCAN on three strongly magnetic metals, the net moment's fall with pressure was within 12% of the measured one in two of them, but three times too small in YFe₂, and in 29 crystals whose d ln m/d ln V was 1 or more, another meta-GGA found no magnetic order in half, and typically differed by a factor of two in the rest."}, "notes": ["The remaining notes are on the crystal's structure and ground state.", "r²SCAN can give a metal moments that are too large, or that the real one lacks, and can choose the wrong order."], "caution": "Some of these results are doubtful; see the notes after them.", "values": {"log_moment_slope_with_log_volume": 1.09, "hydrostatic_bulk_modulus_GPa": 170}, "structure": {"cell": {"a": 3.911, "c": 7.716}, "sites": [["Ni", "1a", 0, 0, 0], ["Pd", "1c", 0.5, 0.5, 0], ["Pd", "1d", 0.5, 0.5, 0.5], ["Pd", "4i", 0, 0.5, 0.2378], ["Ag", "1b", 0, 0, 0.5]], "relaxed_in": "r²SCAN", "starting_structure": "a calculated one from the Alexandria database"}, "ground_state": {"method": "r²SCAN", "program": "dft", "energy_above_hull_meV_per_atom": 33, "magnetic_order": "ferromagnetic"}, "notes_on_the_results": {"notes": ["With 2% less and more volume (steps of 0.02 in ln V), and the shape and atoms relaxed, in the same magnetic order, the pressure changes by +3.59 and −3.21 GPa, which is a bulk modulus of 170 GPa. Each 1% of volume changes a by 0.34% and c by 0.33%.", "The integral of the spin density's size, which is 0.40 μB per atom, changes by −2.30% when squeezed and by +2.04% when stretched, so d ln m/d ln V is 1.09. The net moment changes by −0.057 and +0.049 μB per formula unit.", "Its elastic constants didn't settle whether the structure is mechanically stable, and these results are for it with its symmetry kept."]}, "run_times": {"this_property": ["r²SCAN relaxation in a fixed cell, 5 runs (8 atoms, 810 k-points, spin-polarised): from 33 s to 59 s (both of those: 2 steps) on 16 vCPUs, summing to 4.2 min."]}}